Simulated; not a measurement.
{"formula": "BiGaO3", "space_group": "Pcca", "property": "core-level shift in X-ray photoemission", "of": {"line": "Ga 2p", "reference": "gallium, in space group 64"}, "method": {"name": "r²SCAN without spin–orbit coupling, with a core electron taken out of one atom in a supercell of 80 atoms, and the valence electrons relaxed (ΔSCF). Our own script subtracts the reference crystal's result", "program": "VASP 6.6.1, with our DFT code and pydefect 0.10.1 for a charged supercell's images", "known_error": "In our tests on 16 lines of oxides with a gap, 11 shifts were 0.4 to 1.5 eV above the measured ones, by 1.1 on average, and the others, which were Ti's and those of the narrow-gap Bi₂O₂Se, were up to 0.8 below them."}, "notes": ["The hole leaves the supercell charged. The screening part includes a correction of +0.42 eV for its periodic images, with the electrons' permittivity of 4.5 to 5.1 that our DFT code gives in r²SCAN.", "Counted from the valence band's top, as the known error's measurements of such crystals are too, a shift tells as much of that top as of the atom's charge. Counted from the Fermi level, as most spectra are, the line would lie higher by up to that top's real distance from the conduction band. The top is r²SCAN's, whose error differs between kinds of state, so a small shift between two crystals with unlike tops may be the functional's.", "A positive shift is a higher binding energy than the reference's. The initial-state part is from the level's depth in the ground state, and the screening part is positive where the hole is screened less well than in the reference. Satellites, vibrations and surfaces are left out.", "The level's depth is from the crystal's own cell, and the screening part from two runs of the supercell with the same settings, with the hole and without. There the hole's atom is a species of its own, and the others may have softer PAW files.", "The reference was calculated at its measured structure.", "The remaining notes are on the crystal's structure and ground state.", "The measured crystal that matches it was made under high pressure, and may be only metastable at normal pressure.", "With spin–orbit coupling a gap in r²SCAN is usually too narrow, so it needn't be nearer the real one than the gap without."], "caution": "The crystal's structure or ground state is in some doubt; see the notes after the results.", "structure": {"cell": {"a": 5.432, "b": 5.141, "c": 9.967}, "sites": [["Bi", "4d", 0.25, 0, 0.1106], ["Ga", "4e", 0.25, 0.5, 0.3574], ["O", "4c", 0, 0.3625, 0.25], ["O", "8f", 0.0972, 0.2311, 0.9479]], "relaxed_in": "r²SCAN", "starting_structure": "a measured one from the Crystallography Open Database"}, "values": {"binding_energy_from_the_valence_band_top_eV": 1115.75, "binding_energy_shift_eV": -0.65, "initial_state_part_eV": -2.58, "screening_part_eV": 1.93, "counted_from": "the valence band's top", "reference_counted_from": "the Fermi level"}, "ground_state": {"method": "r²SCAN", "program": "our DFT code", "energy_above_hull_meV_per_atom": 16, "magnetic_order": "none"}, "notes_on_the_results": {"notes": ["The remaining notes are on the crystal's structure and ground state.", "Only estimates put some other structures of this formula higher, so one may still be lower. They rest partly on a stored DFT result in our DFT code's r²SCAN+rVV10, shifted by a fit to the scale of our DFT code's r²SCAN, and partly on a structure that a learned potential relaxed, and DFT didn't.", "Without spin–orbit coupling, a wide gap in r²SCAN of an oxide of Bi is typically within about 10% of the measured edge of absorption."]}, "run_times": {"this_property": ["Our DFT code, r²SCAN DFPT permittivity and Born charges with their ground state (20 atoms, 64 k-points, 240-point k-mesh for the field's response in a reduced basis): 2.8 min on 16 vCPUs (AMD EPYC).", "pydefect, image-charge correction: 2 s on 4 vCPUs (Intel Xeon).", "Its runs, timed or not, include those on its reference."]}}